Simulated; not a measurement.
{"formula": "EuHBr", "space_group": "P4/nmm", "property": "band gap and magnetic moments under pressure", "method": {"name": "r²SCAN, from cells of slightly less and more volume with the shape and atoms relaxed, at 0 K", "program": "dft", "known_error": "In our tests of r²SCAN on nine mostly stiff crystals without moments, the gap's dE/d ln V was on average 1.0 eV from the measured one and its dE/dP 7 meV per GPa, though a soft crystal's error per GPa can be many times that, and those tests say nothing of a magnet's slopes."}, "notes": ["The remaining notes are on the crystal's structure and ground state.", "r²SCAN can make the volume of a compound of divalent Eu 5% too small.", "r²SCAN puts europium's filled 4f states too high, so the real gap may be much wider than r²SCAN's.", "r²SCAN can choose the wrong magnetic order, or give one to a crystal that really has none."], "structure": {"origin_choice": 2, "cell": {"a": 4.138, "c": 7.271}, "sites": [["Eu", "2c", 0.25, 0.25, 0.1841], ["H", "2a", 0.75, 0.25, 0], ["Br", "2c", 0.25, 0.25, 0.6541]], "relaxed_in": "r²SCAN", "starting_structure": "a calculated one from the Open Quantum Materials Database"}, "values": {"gap_slope_with_pressure_meV_per_GPa": -63.0, "gap_slope_with_log_volume_eV": 2.26, "least_direct_gap_slope_with_log_volume_eV": 1.98, "log_moment_slope_with_log_volume": 0.0, "hydrostatic_bulk_modulus_GPa": 35.9}, "ground_state": {"method": "r²SCAN", "program": "dft", "energy_above_hull_meV_per_atom": 0, "band_gap_eV": 0.68, "magnetic_order": "ferromagnetic"}, "notes_on_the_results": {"notes": ["With 2% less and more volume (steps of 0.02 in ln V), and the shape and atoms relaxed, in the same magnetic order, the pressure changes by +0.77 and −0.67 GPa, which is a bulk modulus of 35.9 GPa. Each 1% of volume changes a by 0.17% and c by 0.66%.", "The r²SCAN gap changes by −44 meV when squeezed and by +47 meV when stretched, so dE/d ln V is 2.26 eV and dE/dP is −63.0 meV per GPa.", "The least direct gap changes by −38 meV when squeezed and by +41 meV when stretched, so its dE/d ln V is 1.98 eV and its dE/dP is −55.2 meV per GPa.", "The integral of the spin density's size, which is 2.37 μB per atom, changes by −0.01% when squeezed and by 0.00% when stretched, so d ln m/d ln V is 0.00. The net moment doesn't change."]}, "run_times": {"this_property": ["r²SCAN relaxation in a fixed cell, 7 runs (6 atoms, 294 k-points, spin-polarised): from 8 s (2 steps) to 20 s (1 step) on 16 vCPUs (AMD EPYC), summing to 77 s.", "r²SCAN single point with band energies, 3 runs (6 atoms, 294 k-points, bands at 46 k-points, spin-polarised): 16 s each on 4 vCPUs (AMD EPYC), summing to 48 s.", "Together these used 24 vCPU-minutes."]}}